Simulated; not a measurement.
{"step": "Mo(CH2CHCH2)(Cp)* → Mo(Cp)* + CH2CHCH2*", "abbreviations": {"Cp": "cyclopentadienyl, C5H5"}, "face": "Mo(111)", "about": "Part of a network of reactions for the thermal atomic layer deposition of Mo on itself. The slab was cut from the crystal at rev-vdW-DF2's lattice (a = 3.149 Å), and is 9.7 Å thick, with its lowest 50% of atoms held. In rev-vdW-DF2 its surface energy is 8% above that of the lowest face that was tried, (110). In rev-vdW-DF2's tests of this slab with Cl, CO and an adatom, a finer k-mesh than the energies' moved an energy of adsorption by up to 0.03 eV (1.5%), a wider cell (where the site was the same) by 0.010 eV (0.6%), and more held layers by 0.06 eV (3.7%), where the percentages are of those energies' mean size.", "method": "Plane-wave PAW DFT in our DFT code. rev-vdW-DF2 made the structures and vibrations, from starts that learned potentials proposed, and r²SCAN+rVV10, optB88-vdW and RPBE are single points on those structures. optB88-vdW is close kin to rev-vdW-DF2, so their agreement shows little, and RPBE has no dispersion, so it binds large fragments too weakly. A star marks what is adsorbed. Each fragment is alone in its cell on a clean face, where a film that grows is crowded and rough. Energies are electronic, with no zero-point energy unless they say so. The slab is Mo84, with its lowest 42 atoms held, in a cell of 1.20 nm² by 27.5 Å, with a dipole correction. Its k-mesh is 2×2 shifted for structures and 3×3 shifted for energies, which are extrapolated from a Gaussian smearing of 0.2 eV. Each energy had a search for lower electronic states. rev-vdW-DF2's also tested for a magnet, and the other methods have spin only where it found one. Wavenumbers are with the slab held still, so by the reduced mass the stretch of a bond to one of its atoms is too low, by up to about half where that atom is much the lighter. Reactants and products are each at their lowest found, and apart, from runs that aren't among those timed here. Atoms count as bonded within 1.22 times the sum of their covalent radii plus 0.1 Å, and hollows of different stacking aren't told apart.", "search": "The learned potential PET-MAD began 32 scans, and refined the lowest, which it also tried at 24 other places. Another learned potential climbed from 32 copies of the lowest tops. DFT tried 4 of the lowest paths, and a lower one may exist. Moves between sites and conformers are taken to be faster than the step. One calculator jumped between all these structures, which is the likely cause of any warning on its trajectory's energy.", "known_errors": ["Against 15 barriers of small molecules on Ru, Rh, Ir and NiAl, derived from measurements (three are those of functionals that match molecular beams, one of them RPBE), the mean absolute error was 0.41 eV (46% of the mean size) in rev-vdW-DF2, 0.50 (55%) in r²SCAN+rVV10, 0.35 (39%) in optB88-vdW and 0.16 (18%) in RPBE. On average rev-vdW-DF2 put the 7 from the gas 0.56 eV (77%) too low, the 5 splittings on the surface 0.29 eV (31%) too low and the 3 recombinations 0.28 eV (22%) too high. In rev-vdW-DF2, 29 differences between them of over 0.2 eV (0.87 on average) were 58% off, and 86% had the right sign. So rev-vdW-DF2 missed our pass mark (0.2 eV and 25%, with differences under 50% off and 85% right in sign). RPBE met it. Trends between faces are barely tested. No measured case had a halogen, a precursor or a large ligand, or was on Mo or a silicide.", "In all 26 whole reactions that were checked against tabulated enthalpies (of metal halides, carbonyls and RuO₄), all four methods put the way from the gaseous precursor to the film too far uphill, by a mean 1.6 to 1.9 eV a molecule (47% to 57% of the mean size). Their spread doesn't show this error, and how it's shared among the steps is unknown.", "A random 162 steps were searched again on PET-MAD alone, about three times as hard and from another seed. In rev-vdW-DF2 its top was over 0.1 eV lower (about 14% of a typical barrier) in 24, and that much higher in 11. Only 10 of the lower ones were converged saddles that lead to the products, and those were at most 0.5 eV lower.", "As a test of the program alone, VASP made r²SCAN+rVV10 single points on the same structures for 1099 steps of smaller fragments without spin. Its barriers differed from our DFT code's by a mean 0.004 eV (0.6% of their mean size), and by at most 0.03."], "outcome": "The top is a saddle that was converged on DFT's forces, with a negative curvature along its mode. DFT relaxations from its two sides gave the structures before and after it. Those could stop at 0.05 eV/Å, so either may be a shelf and no true minimum.", "top_above_the_reactants_eV": {"rev-vdW-DF2": 0.4, "r²SCAN+rVV10": 0.39, "optB88-vdW": 0.43, "RPBE": 0.59, "range": "0.20 eV, 44% of their mean size (0.04 eV without RPBE)"}, "reaction_energy_eV": {"rev-vdW-DF2": -0.43, "r²SCAN+rVV10": -0.45, "optB88-vdW": -0.54, "RPBE": -0.85, "range": "0.42 eV, 74% of their mean size (0.11 eV without RPBE)", "signs": "agree"}, "rates": {"about": "By transition-state theory, at kT/h over the highest in free energy of the top and the two sides, with no tunnelling, diffusion or count of equivalent paths. Where two fragments meet, a constant is per site, and is to be multiplied by both coverages. The adsorbate's atoms vibrate harmonically on a rigid slab, with imaginary modes and those under 50 cm⁻¹ raised to that, which understates the entropy of what is loosely bound.", "°C": [200, 300, 400], "forward": {"rev-vdW-DF2_zero_point_change_to_the_top_eV": -0.11, "rev-vdW-DF2_prefactor_over_the_top_at_300_°C_per_s": "5.0e+12", "log10_rate_constant_per_s": {"rev-vdW-DF2": [9.5, 10.1, 10.6], "r²SCAN+rVV10": [9.6, 10.2, 10.7], "optB88-vdW": [9.2, 9.9, 10.4], "RPBE": [7.5, 8.5, 9.2], "range": [2.1, 1.7, 1.5], "range_without_RPBE": [0.4, 0.3, 0.3]}}, "backward": {"rev-vdW-DF2_zero_point_change_to_the_top_eV": -0.17, "rev-vdW-DF2_prefactor_over_the_top_at_300_°C_per_s": "2.9e+11", "log10_rate_constant_per_s": {"rev-vdW-DF2": [4.4, 5.6, 6.5], "r²SCAN+rVV10": [4.3, 5.6, 6.5], "optB88-vdW": [2.8, 4.4, 5.5], "RPBE": [-2.0, 0.3, 2.0], "range": [6.4, 5.3, 4.5], "range_without_RPBE": [1.6, 1.2, 1.0]}}}, "in_rev-vdW-DF2": {"apart": {"Mo(CH2CHCH2)(Cp)*": "Mo to 7 Mo; C to 1 Mo (×6); H to 1 Mo (×2); C to 2 Mo", "Mo(Cp)*": "Mo to 7 Mo", "CH2CHCH2*": "C to 1 Mo; C to 2 Mo (×2)"}, "along_the_path": {"before": {"eV_against_the_top_on_the_structures_mesh": -0.02, "parting_Mo1–C2_Å": 2.67, "bonded": "Mo to 7 Mo; C to 1 Mo (×4); C to 2 Mo (×3); H to 1 Mo (×2)"}, "top": {"eV_against_the_top_on_the_structures_mesh": 0.0, "parting_Mo1–C2_Å": 2.95, "bonded": "Mo to 7 Mo; C to 2 Mo (×4); C to 1 Mo (×3); H to 1 Mo (×2)"}, "after": {"eV_against_the_top_on_the_structures_mesh": -0.09, "parting_Mo1–C2_Å": 3.43, "bonded": "Mo to 7 Mo; C to 3 Mo (×2); H to 1 Mo (×3); C to 1 Mo (×3); C to 2 Mo (×2)"}}, "at_the_top": {"bonds_to_the_slab_Å": {"Mo1–Mo(s)": [2.52, 2.6, 2.72, 2.8, 3.0, 3.01, 3.06], "C2–Mo(s)": [2.36, 2.64], "C5–Mo(s)": [2.14], "C7–Mo(s)": [2.43, 2.46], "H9–Mo(s)": [2.09], "C10–Mo(s)": [2.23, 2.44], "H11–Mo(s)": [2.13], "C12–Mo(s)": [2.58, 2.62], "C16–Mo(s)": [2.51], "C18–Mo(s)": [2.38]}, "own_bonds_Å": {"C2–C5": 1.46, "C5–C7": 1.48, "C7–H9": 1.15, "Mo1–C12": 2.54, "C10–C12": 1.5, "Mo1–C14": 2.17, "C12–C14": 1.46, "Mo1–C16": 2.56, "C14–C16": 1.46, "C10–C18": 1.48, "C16–C18": 1.44}, "bader_charge_e": -1.61, "bader_charges_e": {"Mo1": 0.3, "C2": -0.3, "C5": -0.2, "C7": -0.35, "C10": -0.3, "C12": -0.26, "C14": -0.22, "C16": -0.2, "C18": -0.17}, "work_function_eV": {"clean": 4.27, "with_it": 3.61}, "d_band_centre_of_the_bonded_atoms_when_clean_eV": -0.17, "largest_move_of_a_slab_atom_Å": 0.21, "wavenumbers_cm-1": "60i 116 125 130 138 142 152 183 187 203 250 277 316 342 399 466 548 591 598 629 647 650 665 734 745 806 831 864 879 890 897 957 965 972 1012 1019 1038 1131 1141 1186 1254 1255 1280 1288 1303 1313 1339 2361 2587 2689 2911 2975 2983 3037 3058 3080 3095", "structure_Å": "Mo1 0.00 0.00 0.92; C2 -2.39 1.49 1.80; H3 -2.11 0.66 2.46; H4 -3.51 1.51 1.67; C5 -1.79 2.77 2.14; H6 -1.12 2.83 3.00; C7 -2.28 4.03 1.54; H8 -1.89 4.89 2.10; H9 -3.43 4.01 1.60; C10 1.20 -3.07 1.55; H11 1.25 -4.11 2.00; C12 -0.06 -2.34 1.91; H13 -0.97 -2.93 2.13; C14 0.29 -1.17 2.71; H15 -0.30 -0.78 3.55; C16 1.72 -0.97 2.54; H17 2.31 -0.26 3.13; C18 2.29 -2.13 1.89; H19 3.32 -2.44 2.00; Mo(s) -0.04 0.03 -1.60; Mo(s) -2.58 0.52 -0.65; Mo(s) 1.62 1.98 -0.67; Mo(s) 0.80 -2.49 -0.56; Mo(s) -1.81 -1.96 0.06; Mo(s) -0.94 2.45 0.20; Mo(s) 2.46 -0.45 0.20; Mo(s) -1.74 4.85 -0.69; Mo(s) 1.64 -4.99 0.10"}}, "doubts": ["Some of these results are doubtful; see the notes after them."], "notes_on_the_results": {"doubts": ["Mo(CH2CHCH2)(Cp)* has a ring that lies on the slab, and holds its Mo by only one carbon, so it's well on the way to splitting."]}, "run_times": ["a search for a fragment's poses with the learned potential PET-MAD (103 atoms): 1,108 s on 16 vCPUs (AMD EPYC).", "a search for a step's saddles with the learned potential PET-MAD (103 atoms): 1,156 s on 16 vCPUs (Intel Xeon).", "rev-vdW-DF2 search for a saddle and its ends in our DFT code, with the learned potential PET-MAD choosing the steps, 2 runs (103 atoms): 652 to 2,230 s each on 16 vCPUs (AMD EPYC).", "rev-vdW-DF2 relaxation of a slab in our DFT code (84 atoms): 71 s on 16 vCPUs (Intel Xeon).", "rev-vdW-DF2 single point on a slab in our DFT code, with a search for lower electronic states, 3 runs (84 to 103 atoms): 73 to 776 s each on 16 vCPUs (AMD EPYC, Intel Xeon).", "r²SCAN+rVV10 single point on a slab in our DFT code, with a search for lower electronic states, 2 runs (84 to 103 atoms): 220 to 419 s each on 16 vCPUs (AMD EPYC).", "optB88-vdW single point on a slab in our DFT code, with a search for lower electronic states, 2 runs (84 to 103 atoms): 70 to 189 s each on 16 vCPUs (AMD EPYC, Intel Xeon).", "RPBE single point on a slab in our DFT code, with a search for lower electronic states, 2 runs (84 to 103 atoms): 80 to 143 s each on 16 vCPUs (AMD EPYC, Intel Xeon).", "searches for saddles and their ends with a learned potential, and not DFT (103 atoms): 32 s on one shared H100.", "rev-vdW-DF2 force constants of an adsorbate by finite differences in our DFT code, 4 runs (103 atoms): 849 to 2,475 s each on 16 vCPUs (AMD EPYC, Intel Xeon)."]}